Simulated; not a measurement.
{"formula": "SrCuF6", "space_group": "R-3m", "property": "phonon spectrum", "method": {"name": "harmonic phonons by finite displacements in r²SCAN", "program": "Our DFT code for the forces and phonopy 4.13 for the interpolation, with our own scripts for the force constants and sums", "known_error": "In our tests of r²SCAN, 11 of 136 crystals with a measured structure had an imaginary mode, and in 7 crystals whose lowest mode was at 20i to 73i cm⁻¹, VASP's lay within 9 cm⁻¹ of it."}, "notes": ["The force constants are from frozen waves at 4 distinct wavevectors, on a superlattice that is at least 9 Å across.", "The electrons are smeared by 0.15 eV, which weakens any anomaly that comes from the Fermi surface.", "The zone's boundary is listed only where a wave doubles the cell.", "The k-points can move a metal's low modes far: in our tests a denser mesh raised one by half in one metal, and made a large imaginary one real in another.", "The spectrum is that of this magnetic state, and weak moments that the real metal lacks could hide an instability.", "The dispersion's lines are in the reciprocal axes of the conventional cell, and run from Γ up to the wave that doubles the primitive cell. A point with * is interpolated, which is least sure for the lowest branches, and can make a real mode imaginary. On a superlattice under 10 Å across, a low mode with * can be off by half or more, as one was in our test of HfVGe.", "A negative frequency is an imaginary one.", "Wavevectors q are in the reciprocal axes of the conventional cell. After ≡ comes the shortest equivalent one.", "The remaining notes are on the crystal's structure and ground state.", "Without a U, r²SCAN can turn an insulating oxide or halide with moments into a metal.", "r²SCAN can give a metal moments that are too large, or that the real one lacks, and can choose the wrong order."], "caution": "Some of these results are doubtful; see the notes after them.", "structure": {"cell": {"a": 7.162, "c": 6.618}, "sites": [["Sr", "3a", 0, 0, 0], ["Cu", "3b", 0, 0, 0.5], ["F", "18h", 0.1162, 0.8838, 0.6682]], "relaxed_in": "r²SCAN", "starting_structure": "a calculated one from the Alexandria database"}, "values": {"has_imaginary_modes": true, "most_imaginary_frequency_cm-1": -88, "most_imaginary_at": "q = (0, 1/2, 1) ≡ (1/2, 1/2, 0)", "highest_frequency_cm-1": 598, "optical_frequencies_at_gamma_cm-1": [-11, 98, 98, 159, 159, 170, 243, 256, 256, 286, 286, 289, 289, 295, 315, 315, 343, 536, 555, 555, 563], "frequencies_at_zone_boundary_cm-1": {"q = (0, 1/2, 1) ≡ (1/2, 1/2, 0)": [-88, 62, 73, 96, 98, 130, 143, 144, 145, 175, 186, 245, 249, 260, 268, 288, 298, 318, 352, 357, 431, 548, 579, 583], "q = (1/2, 0, 1/2)": [-81, 70, 72, 80, 106, 118, 129, 137, 142, 197, 200, 213, 252, 261, 265, 289, 290, 306, 307, 359, 464, 558, 564, 598], "q = (0, 0, 3/2) ≡ (0, 1, 1/2)": [71, 71, 113, 128, 128, 128, 128, 131, 156, 176, 243, 243, 252, 252, 303, 303, 304, 367, 367, 379, 447, 548, 548, 581]}, "dispersion_cm-1": {"(ζ, 0, 0)": {"ζ = 0": [-11, 0, 0, 0, 98, 98, 159, 159, 170, 243, 256, 256, 286, 286, 289, 289, 295, 315, 315, 343, 536, 555, 555, 563], "ζ = 3/8*": [-14, 32, 80, 80, 87, 89, 151, 160, 163, 217, 237, 249, 258, 269, 278, 299, 306, 310, 328, 353, 480, 552, 571, 576], "ζ = 3/4*": [20, 45, 81, 86, 111, 118, 133, 151, 155, 184, 202, 229, 244, 251, 273, 304, 304, 318, 324, 362, 417, 557, 575, 586], "ζ = 9/8*": [-38, 46, 74, 95, 109, 119, 143, 150, 165, 174, 206, 215, 245, 247, 280, 296, 303, 316, 322, 363, 406, 561, 572, 588], "ζ = 3/2": [-88, 62, 73, 96, 98, 130, 143, 144, 145, 175, 186, 245, 249, 260, 268, 288, 298, 318, 352, 357, 431, 548, 579, 583]}, "(ζ, ζ, 0)": {"ζ = 0": [-11, 0, 0, 0, 98, 98, 159, 159, 170, 243, 256, 256, 286, 286, 289, 289, 295, 315, 315, 343, 536, 555, 555, 563], "ζ = 1/6*": [-12, 24, 66, 66, 89, 89, 155, 160, 166, 225, 247, 251, 267, 276, 286, 297, 298, 307, 327, 350, 496, 553, 568, 573], "ζ = 1/4*": [-26, 40, 79, 82, 95, 95, 148, 159, 160, 211, 222, 247, 256, 272, 276, 297, 299, 313, 338, 353, 470, 551, 573, 578], "ζ = 1/3*": [-49, 55, 73, 84, 112, 116, 139, 149, 157, 192, 198, 245, 251, 267, 271, 294, 299, 316, 347, 356, 448, 549, 578, 579], "ζ = 1/2": [-88, 62, 73, 96, 98, 130, 143, 144, 145, 175, 186, 245, 249, 260, 268, 288, 298, 318, 352, 357, 431, 548, 579, 583]}, "(0, 0, ζ)": {"ζ = 0": [-11, 0, 0, 0, 98, 98, 159, 159, 170, 243, 256, 256, 286, 286, 289, 289, 295, 315, 315, 343, 536, 555, 555, 563], "ζ = 3/8*": [23, 23, 41, 78, 78, 103, 139, 146, 146, 222, 222, 238, 265, 265, 284, 285, 285, 295, 295, 351, 469, 568, 568, 591], "ζ = 3/4*": [-65, -65, 84, 94, 101, 101, 111, 111, 163, 163, 167, 223, 251, 251, 284, 284, 288, 305, 305, 358, 402, 573, 573, 594], "ζ = 9/8*": [59, 59, 71, 103, 103, 126, 146, 146, 170, 199, 223, 223, 244, 244, 294, 294, 307, 326, 326, 369, 416, 562, 562, 586], "ζ = 3/2": [71, 71, 113, 128, 128, 128, 128, 131, 156, 176, 243, 243, 252, 252, 303, 303, 304, 367, 367, 379, 447, 548, 548, 581]}}, "density_of_states": {"bin_width_cm-1": 40, "percent_of_modes": [2, 8, 11, 14, 5, 5, 15, 14, 5, 2, 2, 2, 0, 3, 9], "percent_imaginary": 2.2}, "mean_frequency_cm-1": null, "zero_point_energy_meV_per_atom": null, "vibrational_entropy_J_per_K_mol_atoms": null, "isochoric_heat_capacity_J_per_K_mol_atoms": null}, "ground_state": {"method": "r²SCAN", "program": "our DFT code", "energy_above_hull_meV_per_atom": 0, "magnetic_order": "ferromagnetic", "kind_of_order_is_decided_in_this_method": false}, "notes_on_the_results": {"notes": ["The imaginary modes weren't calculated again with more k-points, although too few can make one where the bands are steep.", "There are imaginary modes at 3 of the 4 wavevectors that were calculated. The lowest calculated mode is 88i cm⁻¹ at q = (0, 1/2, 1) ≡ (1/2, 1/2, 0). It has 100% of its kinetic energy on F. F moves furthest. So in r²SCAN the crystal would distort at 0 K, but that functional can invent such a mode in a magnetic metal. In our test it gave a stable ferromagnet (hcp Co) a mode of about 250i cm⁻¹ in two codes, where PBEsol has a real one at 266 cm⁻¹.", "The sums over the modes don't count as values, since they need every mode to be real. With every imaginary mode, which is 2.2% of all, taken as a real one of the same size, the sums over the zone give a mean frequency of 254 cm⁻¹, a zero-point energy of 47.2 meV per atom, and at 298 K an entropy of 27.7 and a heat capacity of 21.4 J/(K·mol of atoms). The lowest gap in the spectrum runs from 379 to 397 cm⁻¹.", "It's calculated as a metal, without LO–TO splitting, so if the real crystal has a gap, the top of each band of modes may be too low.", "The forces are those of its calculated ferromagnetic order at 0 K.", "The remaining notes are on the crystal's structure and ground state.", "The crystal's relaxation moved far from the starting structure.", "The crystal's relaxation began in space group R-3 with 8 atoms in the primitive cell, and ended within 0.03 Å of the higher symmetry of space group R-3m.", "The magnetic order is undecided, since the lowest states are too close to rank with confidence."]}, "run_times": {"this_property": ["Our DFT code, r²SCAN single point, 28 runs (spin-polarised): from 7 s (8 atoms, 1,024 k-points) to 1.8 min (16 atoms, 512 k-points) on 16 vCPUs, summing to 26 min.", "phonopy, phonon spectrum and thermal properties from given force constants (8 atoms): 2 s on 4 vCPUs (AMD EPYC).", "phonopy, phonon density of states from given force constants (8 atoms): 2 s on 4 vCPUs (AMD EPYC).", "phonopy, phonon dispersion from given force constants (8 atoms): 2 s on 4 vCPUs (AMD EPYC).", "Together these used 6.9 vCPU-hours."]}}